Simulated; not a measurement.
{"formula": "SrRhZnIn", "space_group": "R3m", "property": "Bader charges", "method": {"name": "r²SCAN, with Bader's analysis of the density", "program": "our DFT code", "known_error": "In our tests on over 100 crystals, our DFT code's and VASP's mean charges of an element differed by 0.01 e in the median, and by about 0.3 e at most, in perchlorates, where our DFT code's match a calculation with all the electrons."}, "notes": ["A Bader charge is not an oxidation state: in a salt it's usually smaller, and in an alloy it also counts how the atoms share the space.", "Our own script averages the atoms' charges, and gives any maximum of the density on a bond between two like atoms of a non-metal or metalloid to those atoms.", "Electrons between the atoms, as in an electride, count as an atom's unless the density has a maximum there."], "structure": {"cell": {"a": 4.395, "c": 17.452}, "sites": [["Sr", "3a", 0, 0, 0], ["Rh", "3a", 0, 0, 0.2013], ["Zn", "3a", 0, 0, 0.5427], ["In", "3a", 0, 0, 0.8046]], "relaxed_in": "r²SCAN", "starting_structure": "a calculated one from the Alexandria database"}, "values": {"mean_charges_e": {"Sr": 1.37, "Rh": -1.17, "Zn": -0.05, "In": -0.15}, "mean_basin_volumes_Å3": {"Sr": 21.6, "Rh": 27.4, "Zn": 18.4, "In": 29.9}}, "ground_state": {"method": "r²SCAN", "program": "our DFT code", "energy_above_hull_meV_per_atom": 86, "magnetic_order": "none"}, "run_times": {"this_property": ["Our DFT code, r²SCAN single point with Bader charges (4 atoms, 2,560 k-points): 36 s on 4 vCPUs (AMD EPYC)."]}}